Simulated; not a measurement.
{"formula": "CaSi2B2O8", "space_group": "Pnma", "property": "orbital make-up of the electronic states", "method": {"name": "r²SCAN, with Löwdin's projections of the states", "program": "our DFT code", "known_error": "In our tests on 61 crystals, our DFT code and VASP agreed within 0.05 eV on a centre and 1 point on a share nine times in ten, but another choice of orbitals often changes a share by 10 to 60% of itself, and typically moves a centre by 0.1 eV, or by 0.3 for an early metal's d and 0.7 for a metal's p."}, "notes": ["Our DFT code projects the states on free atoms' orbitals, made orthogonal by Löwdin's method, and our own script averages over energy, so counts and shares are approximate.", "A shell's centre is the mean energy of the middle 80% of its filled states, over all its element's atoms, and its marks are the means around their 10% and 90% points. Its count includes its share of the bonds, so a formally empty shell has one too.", "What a shell has below the lowest energy that is counted, as in the 2s bands of N, O and F, is left out, so its count can be short.", "Energies are from the valence-band top, and states are counted down to −12 eV. A shell may have gaps between its marks, so its centre is a mean and needn't be a level. Weight in a distant band can pull a mark far out, and the centre too.", "The shares of the highest filled and the lowest empty state are means over any states that are degenerate with them. Those within 0.3 eV can differ, since a flatter band nearby can outweigh that state.", "The empty d shell of Ca is projected on for the shares, and not for the counts.", "The d shell of Ca is wide enough to take in part of the neighbours' states, so its weight in the filled states can be too high.", "The remaining notes are on the crystal's structure and ground state.", "The gap in r²SCAN is typically 20 to 30% too narrow, by our tests."], "caution": "Some of these results are doubtful; see the notes after them.", "values": {"filled_shells": {"Si 3p": {"electrons_per_atom": 0.9, "centre_eV": -4.9, "lower_mark_eV": -7.3, "upper_mark_eV": -2.0}, "B 2p": {"electrons_per_atom": 1.0, "centre_eV": -5.54, "lower_mark_eV": -7.4, "upper_mark_eV": -3.1}, "O 2p": {"electrons_per_atom": 5.1, "centre_eV": -2.99, "lower_mark_eV": -7.1, "upper_mark_eV": -0.6}}, "shares_within_0.3_eV_of_the_valence_band_top_percent": {"O 2p": 97, "Ca 3d": 1, "the rest": 1}, "shares_within_0.3_eV_of_the_conduction_band_bottom_percent": {"Ca 3d": 5, "O 2p": 3, "Si 3p": 2, "B 2p": 1, "the rest": 88}, "shares_of_the_highest_filled_state_percent": {"O 2p": 98, "the rest": 1}, "shares_of_the_lowest_empty_state_percent": {"Ca 3d": 4, "O 2p": 2, "Si 3p": 1, "the rest": 93}}, "structure": {"cell": {"a": 8.038, "b": 7.734, "c": 8.773}, "sites": [["Ca", "4c", 0.1146, 0.25, 0.0769], ["Si", "8d", 0.0531, 0.0556, 0.6925], ["B", "8d", 0.2418, 0.0794, 0.4195], ["O", "4c", 0.3168, 0.25, 0.4288], ["O", "4c", 0.4859, 0.25, 0.8366], ["O", "8d", 0.1009, 0.0786, 0.3142], ["O", "8d", 0.126, 0.0423, 0.865], ["O", "8d", 0.1935, 0.0035, 0.5681]], "relaxed_in": "r²SCAN", "starting_structure": "a measured one from the Crystallography Open Database"}, "ground_state": {"method": "r²SCAN", "program": "our DFT code", "energy_above_hull_meV_per_atom": 0, "magnetic_order": "none"}, "notes_on_the_results": {"notes": ["The rest of the states lies in shells that aren't named, such as most elements' outer s, or in no orbital, as between the atoms. At the conduction-band bottom it is so large that the named shells are a poor description. Most metals' empty p shells aren't projected on, so their neighbours' counts and shares take in part of that weight."]}, "run_times": {"this_property": ["Our DFT code, r²SCAN single point with density of states, 2 runs (52 atoms, 36 k-points, 7×7×7 k-mesh for the density of states): 54 to 55 s each on 16 vCPUs (AMD EPYC).", "Of these, the runs added for the analysis of the shells (methods run: r²SCAN) used 14 vCPU-minutes.", "Of these, the runs added for the analysis of the band edges (methods run: r²SCAN) used 15 vCPU-minutes.", "A calculation may also rest on runs that weren't added for it."]}}